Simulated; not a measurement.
{"material": "amorphous In₄₇Ga₃₇Zn₁₆ oxide", "nominal_atomic_percent": {"Ga": 15.29, "In": 19.42, "O": 58.68, "Zn": 6.61}, "how_its_cells_were_made": "The learned potential PET-MAD-S 1.6 cooled 6 melts of about 98 atoms (starting temperature 3300 to 3600 K) at 73 to 78 K/ps, with its pressure corrected to DFT's, to 45% of their starting temperature, and then to 300 K in a few ps. VASP, in r²SCAN+rVV10 without spin, then relaxed each glass's atoms and volume at 0 K. Springs kept the hot anions from pairing. So fast a quench leaves more disorder than a real glass has, and the composition may really crystallise or unmix.", "cell": "Number 2 of 6. One cell's values scatter about the glass's.", "atoms_in_the_cell": {"Ga": 15, "In": 19, "O": 57, "Zn": 6}, "structure": {"method": "A learned potential's quench, last relaxed in r²SCAN+rVV10 by our DFT code.", "cubic_cell_side_angstrom": 10.807, "positions_angstrom": {"Ga": [[5.91, 9.84, 4.69], [2.04, 0.61, 6.8], [3.78, 5.97, 1.83], [4.36, 7.41, 6.77], [7.52, 2.15, 4.84], [1.83, 3.16, 5.68], [6.2, 8.52, 8.89], [2.35, 3.38, 2.23], [7.18, 6.44, 6.7], [8.29, 3.54, 7.56], [4.02, 0.29, 8.99], [9.99, 8.49, 0.24], [0.04, 8.15, 4.86], [8.92, 10.28, 2.98], [1.61, 5.61, 4.02]], "In": [[9.27, 9.12, 7.45], [1.04, 4.71, 8.16], [1.16, 6.21, 0.17], [3.13, 8.71, 0.56], [6.74, 0.94, 7.69], [4.39, 0.72, 1.36], [7.88, 5.85, 9.87], [8.87, 5.44, 1.9], [1.58, 0.1, 3.41], [6.7, 8.59, 1.37], [4.92, 4.85, 4.74], [1.17, 0.66, 0.36], [4.36, 1.54, 4.88], [6.65, 2.85, 10.35], [10.26, 1.39, 8.04], [9.72, 4.86, 5.09], [1.4, 8.53, 8.15], [3.42, 8.32, 4.3], [4.88, 3.63, 7.72]], "O": [[10.64, 7.85, 6.64], [5.42, 8.19, 5.38], [2.75, 9.69, 9.46], [8.39, 4.11, 0.26], [0.94, 2.37, 1.65], [4.77, 7.45, 8.54], [5.99, 3.0, 4.18], [7.01, 7.68, 10.29], [4.24, 10.38, 4.04], [5.99, 4.73, 9.57], [9.32, 9.04, 4.37], [1.94, 5.53, 2.15], [5.21, 1.94, 8.98], [8.74, 9.36, 1.29], [0.83, 4.75, 6.07], [3.75, 3.37, 5.85], [8.02, 6.13, 5.13], [3.96, 7.79, 2.36], [9.53, 4.02, 3.15], [3.1, 1.36, 10.39], [2.82, 8.29, 6.51], [3.68, 2.07, 2.87], [9.67, 6.54, 0.24], [10.19, 8.96, 9.3], [6.1, 1.92, 1.24], [1.47, 9.0, 4.14], [3.67, 3.97, 1.02], [3.22, 4.43, 8.62], [10.45, 1.34, 10.09], [7.39, 8.11, 7.47], [5.41, 5.75, 6.57], [6.35, 0.64, 5.54], [8.16, 5.4, 7.86], [2.52, 10.49, 1.62], [8.92, 3.04, 5.81], [5.18, 5.2, 2.75], [1.01, 4.2, 10.3], [2.05, 1.25, 5.03], [3.8, 0.6, 7.13], [3.37, 6.63, 0.12], [0.97, 8.24, 0.75], [5.1, 9.71, 0.63], [8.69, 0.25, 7.2], [8.0, 2.21, 8.91], [1.37, 2.32, 7.31], [6.61, 3.0, 6.79], [3.21, 6.19, 4.71], [0.65, 10.45, 7.38], [1.68, 3.75, 3.94], [10.04, 3.57, 8.32], [10.59, 0.21, 2.41], [7.49, 6.86, 2.31], [7.03, 9.48, 3.3], [1.3, 6.62, 8.91], [8.5, 1.25, 3.54], [10.78, 6.45, 4.05], [5.75, 10.24, 8.71]], "Zn": [[4.34, 5.83, 9.53], [2.84, 3.3, 10.2], [10.05, 2.19, 2.7], [10.08, 3.26, 10.35], [7.93, 7.69, 3.98], [5.34, 3.34, 2.26]]}}, "density": {"method": "The volume that VASP's r²SCAN+rVV10 gave after the learned potential's quench.", "known_error": "It was 4% from the measured density (root mean square) in 45 oxide glasses and dense films.", "g_per_cm3": 5.96}, "thermal_conductivity": {"method": "Calculated by the harmonic theory of Allen and Feldman, in r²SCAN+rVV10 without spin, by our plane-wave PAW DFT code. That relaxed the cell's atoms again at its volume, to 0.003 eV/Å, and found its force constants by perturbation theory, at 500 eV and Γ. They were interpolated to 4×4×4 wavevectors, with the long-ranged forces of the Born charges. A mode's diffusivity sums its couplings to the others by the heat flux, and we gave that sum's delta function a Gaussian's standard deviation of 1 meV, which is four spacings of the lower half of the modes. The modes have Bose–Einstein statistics, and the structure is frozen at every temperature. Anharmonicity, the long free paths of sound waves, any electrons' heat and a film's interfaces are left out.", "known_error": "It usually reads low, and it failed its check on films. For about 55 bulk oxide glasses at room temperature, it gave a median 0.8 of the measured value, and 0.65 to 1.1 for eight in ten. About a quarter of those were measured as diffusivities, which we multiplied by our own heat capacities. For 19 oxide and nitride films the median was 0.8 too, but that range was 0.5 to 1.6, and it predicted the changes between one laboratory's films no better than assuming none. In–Zn and In–Ga–Zn oxides read 0.45 to 0.75, and no oxide of Hf or Zr could be checked. Other temperatures are nearly unchecked, and the cold values can be much lower still, as Si₃N₄'s was at 100 K.", "cautions": ["Some of these results are doubtful; see the notes after them."], "at_300_k_w_per_m_k": 0.718, "along_x_y_and_z_at_300_k_w_per_m_k": [0.682, 0.77, 0.701], "by_temperature_w_per_m_k": {"100 K": 0.409, "150 K": 0.532, "200 K": 0.618, "250 K": 0.677, "300 K": 0.718, "400 K": 0.768, "500 K": 0.796, "600 K": 0.812}, "notes_on_the_results": {"cautions": ["In this cell, some interpolated modes away from Γ are imaginary, and are left out."]}}, "dielectric_response": {"method": "Perturbation theory in r²SCAN+rVV10 by our DFT code, on a shifted 2×2×2 mesh, with the ions' part from the harmonic modes at Γ. One soft mode can dominate that part in a cell.", "known_error": "These weren't themselves checked against measurements. In 356 oxide cells both constants were a median 2% above those of a method in VASP, whose static constant erred by about 25% against measured oxides. That one was 1.6 to 1.8 times too high for five of nine films with much La or Zr, and only 0.4 to 0.6 of the four highest measured constants, those of Nb₂O₅, SrTa₂O₆, LaLuO₃ and a bismuth borate.", "electronic_dielectric_constant": 4.07, "static_dielectric_constant": 14.8, "mean_born_charges_e": {"Ga": 2.91, "In": 3.21, "O": -2.05, "Zn": 2.09}}, "run_times": ["r²SCAN+rVV10 relaxation, perturbation theory with a field and Allen–Feldman sums in our DFT code (97 atoms): 729 s on 16 vCPUs (AMD EPYC)."]}